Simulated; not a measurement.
{"formula": "La3Cu3Bi4", "space_group": "I-43d", "property": "point defect", "of": {"defect": "C on Bi's site"}, "method": {"name": "HSE06 supercell at one k-point, with the atoms held where r²SCAN+rVV10 left them after a search in PBEsol, and corrected for its size", "program": "VASP 6.6.1, with our DFT code for the band gap and the permittivities, our DFT code for the step to the valence-band top, and pydefect 0.10.1 for the correction", "known_error": "Only two deep acceptors' levels were checked, which were 0.06 and 0.13 eV deeper than measured. Any check of this hybrid's levels against measurement, here or in the notes, used r²SCAN's step from the supercell's highest filled level to the valence-band top. None was repeated with the hybrid's own step, which is used here. That step is calculated in our DFT code, and is taken to be the same in VASP."}, "notes": ["Charges from +1 to −1 were calculated, in a supercell of 60 atoms whose images lie 10.0 Å apart. There, at one mean-value k-point, away from Γ, VASP relaxed nine defect structures with PBEsol, and then, with r²SCAN+rVV10, the best at each charge that the defect held. A relaxation stops, often at its first step in the second functional, once it is predicted to gain under 4 meV more in the first or 8 meV in the second, and that gain is counted. One that runs out of steps may have up to 50 meV left. The size correction (after Kumagai and Oba) uses a static permittivity of 28, from our DFT code's perturbation theory with r²SCAN. That functional gives this crystal a direct gap of only 0.49 eV, so the permittivity is a rough one, from a coarse k-mesh that avoids the points of high symmetry.", "Only the nearest neighbours are listed, so longer bonds may be left out.", "A shallow level's depth isn't the hybrid's own, since the model takes its mass and permittivity from the study in r²SCAN.", "The remaining notes are on the crystal's structure and ground state.", "The ground state's band edges weren't searched for again with spin–orbit coupling, so its gap with that may be too wide. The ground state's two gaps alone don't show whether spin–orbit coupling has inverted the bands.", "With spin–orbit coupling a gap in r²SCAN+rVV10 is usually too narrow, unless the bands are inverted, so it needn't be nearer the real one than the gap without."], "caution": "Some of these results are doubtful; see the notes after them.", "values": {"host_band_gap_eV": 0.54, "stable_charges": [0, -1], "transition_levels": [{"charges": "0/-1", "above_valence_band_eV": 0.01, "below_conduction_band_eV": 0.52, "kind": "shallow acceptor"}]}, "structure": {"cell": {"a": 10.024}, "sites": [["La", "12a", 0.375, 0, 0.25], ["Cu", "12b", 0.875, 0, 0.25], ["Bi", "16c", 0.0805, 0.0805, 0.0805]], "relaxed_in": "r²SCAN+rVV10", "starting_structure": "a calculated one from the Materials Project"}, "ground_state": {"method": "r²SCAN+rVV10", "program": "our DFT code", "energy_above_hull_meV_per_atom": 8, "magnetic_order": "none"}, "notes_on_the_results": {"notes": ["VASP then ran HSE06 on two of the defect's structures and on the perfect cell, with the atoms held. Those are the states that were stable in r²SCAN or might become so, and the hybrid hasn't tested any other charge. The valence-band top is the perfect cell's highest level, moved by HSE06's own step from its k-point to the true top, and the gap of 0.5 eV is HSE06's by our DFT code. These values leave out spin–orbit coupling, which narrows the ground state's gap by 0.21 eV. The step from the perfect cell's highest filled level to the valence-band top is 0.19 eV, by two HSE06 runs in our DFT code on r²SCAN+rVV10's structures: the perfect supercell at its one k-point, and the crystal's own cell on a k-mesh. Having only one k-point shifts that level, usually downwards through the exact exchange, and counting the step from it cancels that error.", "As the Fermi level rises through the gap, the defect's charge goes from 0 to −1. (0/−1) is shallow: no deeper state of its hole was found, and a hydrogen-like model with a calculated band mass of 0.84 free-electron masses binds it by roughly 0.015 eV. No positive state was found to be stable in the gap.", "Counting from the valence-band top, the study from r²SCAN+rVV10's energies, in the same gap, has (0/−1) shallow, about 0.015 eV from the valence-band top by a hydrogen-like model.", "At a charge of −1, it has 3 Cu at 1.86 to 2.06 Å and 3 La at 2.56 to 3.14 Å, where Bi had 3 Cu at 2.79 Å and 6 La at 3.44 to 3.50 Å (of which 3 La are now 3.94 to 4.52 Å away), and lies 1.0 Å off the site, and 2 Cu atoms have moved 1.5 to 1.8 Å towards the defect's site.", "In HSE06 some of the charge is in a band at a charge of 0, so that state is left out.", "Much of the conduction-band bottom lies on La, whose 4f levels r²SCAN+rVV10 misplaces, so the defect's levels are less sure than usual.", "These further numbers aren't settled. A state at a charge of 0 isn't counted, since some of the charge is in a band. If it is counted, then by HSE06's own states, at 0 and −1, (0/−1) lies 0.13 eV above the valence-band top. The energy of so spread a hole depends on the cell. At its one k-point, the perfect crystal's highest filled level lies 0.19 eV below the valence-band top, and the hole gains up to 0.09 eV by exchange with itself.", "The remaining notes are on the crystal's structure and ground state.", "In r²SCAN+rVV10, a gap as narrow as this crystal's is often half the real one, or less."]}, "run_times": {"this_property": ["Our DFT code, r²SCAN single point, 2 runs (20 atoms): 20 s (3×3×3 k-mesh) and 39 s (5×5×5 k-mesh) on 4 vCPUs (AMD EPYC).", "Our DFT code, r²SCAN single point with band energies (20 atoms, 4×4×4 k-mesh, bands at 20 k-points): 22 s on 16 vCPUs (AMD EPYC).", "Our DFT code, r²SCAN single point with band energies, 2 runs (20 atoms): 52 s (4×4×4 k-mesh, bands at 9 k-points) and 57 s (32 k-points, bands at 4 k-points) on 4 vCPUs.", "Our DFT code, HSE06 single point with band energies (20 atoms, 3×3×3 k-mesh, bands at 1 k-point): 3.3 min on 16 vCPUs (AMD EPYC).", "Our DFT code, r²SCAN DFPT permittivity and Born charges with their ground state (20 atoms, 3×3×3 k-mesh): 76 s on one H100 GPU.", "Our DFT code, r²SCAN DFPT Γ-point phonons with their ground state (20 atoms, 3×3×3 k-mesh): 2.3 min on one H100 GPU.", "pydefect, finite-size charge corrections, 9 runs: 2 to 3 s each on 4 vCPUs (AMD EPYC), summing to 19 s.", "Our DFT code, HSE06 single point of the perfect supercell for the step to the valence-band top (60 atoms, 1 k-point): 52 s on 16 vCPUs (Intel Xeon).", "Our DFT code, HSE06 single point with band edges for the step to the valence-band top (20 atoms, 64 k-points): 50 s on 16 vCPUs (Intel Xeon).", "Its runs, timed or not, include those on the perfect crystal, and the semilocal search for the defect's structures."]}}